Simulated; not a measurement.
{"formula": "Sr2Rh4GaGe3", "space_group": "P-4m2", "property": "electric field gradients and quadrupole couplings", "method": {"name": "r²SCAN", "program": "dft", "known_error": "In our tests on 74 crystals, 83 quadrupole couplings of various elements lay typically 10% from the measured ones, and within 25% four times in five, though small ones can be far off."}, "notes": ["The gradients are for atoms at rest. Vzz is the tensor's principal value of largest size. A coupling is the size of eQVzz/h, for the isotope's tabulated quadrupole moment Q (Stone, IAEA, INDC(NDS)-0833, 2021). A site's number counts its element's sites in the structure's order."], "caution": "Some of these results are doubtful; see the notes after them.", "values": {"sites": {"Sr": {"Vzz_1e21_V_per_m2": 1.0, "asymmetry": 0.18, "isotope": "87Sr", "quadrupole_coupling_size_MHz": 7.36, "highest_NQR_line_MHz": 1.22}, "Rh1": {"Vzz_1e21_V_per_m2": 2.2, "asymmetry": 0.0}, "Rh2": {"Vzz_1e21_V_per_m2": 2.58, "asymmetry": 0.0}, "Rh3": {"Vzz_1e21_V_per_m2": -4.09, "asymmetry": 0.92}, "Ga": {"Vzz_1e21_V_per_m2": -1.9, "asymmetry": 0.0, "Vzz_axis": "along c", "isotope": "69Ga", "quadrupole_coupling_size_MHz": 7.87, "highest_NQR_line_MHz": 3.93}, "Ge1": {"Vzz_1e21_V_per_m2": -6.49, "asymmetry": 0.0, "isotope": "73Ge", "quadrupole_coupling_size_MHz": 30.8, "highest_NQR_line_MHz": 5.13}, "Ge2": {"Vzz_1e21_V_per_m2": -4.21, "asymmetry": 0.07, "isotope": "73Ge", "quadrupole_coupling_size_MHz": 20.0, "highest_NQR_line_MHz": 3.33}}}, "structure": {"cell": {"a": 4.267, "c": 10.274}, "sites": [["Sr", "2g", 0, 0.5, 0.2501], ["Rh", "1a", 0, 0, 0], ["Rh", "1b", 0.5, 0.5, 0], ["Rh", "2g", 0, 0.5, 0.6286], ["Ga", "1c", 0.5, 0.5, 0.5], ["Ge", "1d", 0, 0, 0.5], ["Ge", "2g", 0, 0.5, 0.8764]], "relaxed_in": "r²SCAN", "starting_structure": "a calculated one from the Alexandria database"}, "ground_state": {"method": "r²SCAN", "program": "dft", "energy_above_hull_meV_per_atom": 55, "magnetic_order": "none"}, "notes_on_the_results": {"notes": ["By Löwdin's projections, Ga's p orbital along the axis of Vzz holds 0.73 electrons, and the two across it 0.65 each on average. These counts move charge from anions to cations, so they compare only between sites with like neighbours, and to about 0.03 electron. In our tests an imbalance of under 0.2 electron followed the gradient poorly.", "At Sr, Rh1, Rh2, Rh3, Ge1 and Ge2, a coarser mesh of k-points may change the gradient by up to a quarter, or by 0.04 × 10²¹ V/m² where it is small.", "Where the asymmetry is near 1, Vzz's sign and axis say little."]}, "run_times": {"this_property": ["r²SCAN single point with electric field gradients (10 atoms, 2,250 k-points): 31 s on 16 vCPUs (AMD EPYC).", "r²SCAN single point with electric field gradients (10 atoms, 968 k-points): 52 s on 4 vCPUs (AMD EPYC).", "r²SCAN single point (10 atoms, 486 k-points): 55 s on 4 vCPUs (AMD EPYC).", "Together these used 15 vCPU-minutes."]}}